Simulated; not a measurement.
{"formula": "Ti5Bi", "space_group": "P-62m", "property": "magnetic ground state among collinear orders", "method": {"name": "r²SCAN", "program": "dft", "known_error": "On metals with no moment on V to Ni or in an f shell in our tests, it told rightly whether a magnet has a net moment or is an antiferromagnet in 4 of 7, gave moments to 7 of 18 that have no magnetic order, and made weak magnets' moments several times too large. Its competing phases and elements may have used any of our builds. Put on one zero, their energies agreed within 0.13 meV per atom in nine of ten, but about one magnetic run in fifty ended in another state."}, "notes": ["The moments are spins alone, and a site's is that within a sphere whose radius is about 0.4 of its atom's shortest bond.", "A label such as Ti1 counts that element's sites, in the structure's order.", "The values with spin–orbit coupling rest on a further run, with no atom moved and the spins started along c. All the others leave it out.", "The polarisation is averaged over about 0.1 eV."], "caution": "Some of these results are doubtful; see the notes after them.", "values": {"magnetic_order": "ferrimagnetic", "kind_of_order_is_decided_in_this_method": true, "net_moment_μB_per_formula_unit": 0.03, "magnetisation_T": 0.003, "site_moments_μB": {"Ti1": -0.49, "Ti2": 0.32}, "spin_polarisation_at_fermi_level_percent": 12, "with_spin_orbit": {"sizes_of_spin_moments_μB": {"Ti": {"from": 0.31, "to": 0.48}}}, "without_it_on_the_same_k_points": {"sizes_of_spin_moments_μB": {"Ti": {"from": 0.31, "to": 0.49}}}, "list_of_orders": [{"order": "the ground state's order (spins opposed in none of the Ti2–Ti2 pairs at 2.87 Å, all of the Ti1–Ti2 pairs at 2.98 Å and none of the Ti2–Ti2 pairs at 4.86 Å)", "energy_meV_per_magnetic_atom": 0}, {"order": "spins opposed in 2/3 of the Ti2–Ti2 pairs at 2.87 Å, 1/3 of the Ti1–Ti2 pairs at 2.98 Å and none of the Ti2–Ti2 pairs at 4.86 Å", "energy_meV_per_magnetic_atom": 5.6}, {"order": "spins opposed in none of the Ti2–Ti2 pairs at 2.87 Å and all at 4.86 Å (0.2 μB on only 3/5 of the Ti)", "energy_meV_per_magnetic_atom": 7.9}]}, "structure": {"cell": {"a": 5.116, "c": 4.863}, "sites": [["Ti", "2c", "1/3", "2/3", 0], ["Ti", "3g", 0.3241, 0, 0.5], ["Bi", "1a", 0, 0, 0]], "relaxed_in": "r²SCAN", "starting_structure": "a calculated one from the Open Quantum Materials Database"}, "ground_state": {"method": "r²SCAN", "program": "dft", "energy_above_hull_meV_per_atom": 109}, "notes_on_the_results": {"notes": ["By their coarse meshes of k-points, the list's energies can be several meV off.", "Another structure of this formula, one from Alexandria in space group Cmmm, lies 89 meV per atom below the crystal.", "Spins are parallel out to 2.95 Å, and opposed in all of the Ti1–Ti2 pairs at 2.98 Å and in none of the Ti2–Ti2 pairs at 3.00 Å. DFT often gives a metal weak moments that the real one lacks, so this one's may not be real.", "This is the lowest state found from 11 collinear starts. The list's distances and energies, per Ti, are from rougher runs with fewer k-points, on the structure relaxed from parallel spins. Some spins of a parallel start turned over by themselves, so there is no relaxed parallel state to compare with. The list leaves out the state without moments, which lies at +9.1."]}}